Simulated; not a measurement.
{"material": "amorphous Ge₄₀Zr₄₀Hf₂₀ oxide", "family": "optical oxide films and glasses", "design": {"base": "Hf", "second": "Ge", "second_percent": 40, "third": "Zr", "third_percent": 40, "fourth": null, "fourth_percent": 0}, "nominal_atomic_percent": {"Ge": 13.33, "Hf": 6.67, "O": 66.67, "Zr": 13.33}, "method": "The learned potential PET-MAD-S 1.6 cooled 6 melts of about 98 atoms (starting temperature 3500 to 4100 K) at 77 to 91 K/ps, with its pressure corrected to DFT's, to 45% of their starting temperature, and then to 300 K in a few ps. r²SCAN+rVV10 then relaxed each glass's atoms and volume at 0 K. Springs kept the hot anions from pairing. So fast a quench leaves more disorder than a real glass has, and the composition may really crystallise or unmix. VASP then calculated the cells in r²SCAN+rVV10 at one k-point, without spin. A cell counts as relaxed if no force is over 0.15 eV/Å. A learned potential proposes how the ions follow a strain or a field, and directions in which it slides are pinned. That can leave one cell's modulus a fifth too high. The moduli are Voigt's averages, an upper bound. Neighbours are counted within 1.32 times the cation's usual distance to its three nearest anions, and their means are over the cations. The mean bond length averages each kind of bond's median. The formation energy is from the elements' crystals and molecules, whose runs had their own cutoff and k-meshes, with no correction. The electrons' responses are plain r²SCAN's. The spectrum is of independent electrons on a finer mesh, with the empty bands raised by HSE06's shift. Tauc's line is fitted where α is 30,000 to 200,000 per cm, and no gap is given where it ends well below the cells' lowest transitions. The index is at 633 nm, from ε∞ in a finite field, with that spectrum's dispersion.", "check_against_measurements": {"summary": "Against measurements on dense films and bulk glasses of oxides and oxynitrides, this method's mean error, and its root-mean-square error in a change, were: density 1% low and 5% (45 cases); Young's modulus 18% low and 21% (29 cases); index 1% high and 3% (34 cases); dielectric constant κ 3% low and 37% (76 cases); Tauc gap 13% low and 23% (31 cases, and 1 with no value). Over amorphous materials of all sorts, they were 1% high and 2% for 50 bond lengths, and 1% high and 13% for 53 coordination numbers. No formation energy or thermal conductivity was compared.", "properties": {"density": {"bar": "met", "least_change_taken_as_resolved": "12%"}, "Young's modulus": {"bar": "missed, with an error in a change of 21% (23% among films), against a bar of 11% and 64% for predicting no change", "least_change_taken_as_resolved": "26%"}, "refractive index": {"bar": "missed, with an error in a change of 4.1% among films, against a bar of 3.5% and 19% for predicting no change", "least_change_taken_as_resolved": "7%"}, "dielectric constant κ": {"bar": "missed, with an error in a change of 37% (45% among films), against a bar of 15% and 90% for predicting no change", "least_change_taken_as_resolved": "57%"}, "Tauc gap": {"bar": "missed, with an error in a change of 23%, against a bar of 9% and 39% for predicting no change", "least_change_taken_as_resolved": "26%"}, "mean bond length": {"bar": "missed, with an error in a change of 2.7% among films, against a bar of 2% and 22% for predicting no change", "least_change_taken_as_resolved": "4%"}, "mean coordination number": {"bar": "missed, with an error in a change of 13% (15% among films), against a bar of 10% and 69% for predicting no change", "least_change_taken_as_resolved": "17%"}}}, "known_limit": "In the comparison with measurements, five of nine films with much La or Zr had a calculated κ of 1.6 to 1.8 times the measured one, though two of LaLuO₃ had a third too little. So a rise in κ that comes from adding either may not be real.", "density_g_per_cm3": {"mean": 5.738, "standard_error": 0.049, "cells": 6}, "youngs_modulus_gpa": {"mean": 113.678, "standard_error": 4.375, "cells": 6}, "refractive_index": {"mean": 1.999, "standard_error": 0.011, "cells": 4}, "static_dielectric_constant": {"mean": 15.353, "standard_error": 0.511, "cells": 4}, "tauc_gap_ev": {"mean": 5.177, "standard_error": 0.117, "cells": 4}, "mean_coordination": {"mean": 5.574, "standard_error": 0.055, "cells": 6}, "mean_bond_length_angstrom": {"mean": 2.019, "standard_error": 0.003, "cells": 6}, "formation_energy_ev_per_atom": {"mean": -2.896, "standard_error": 0.004, "cells": 6}, "reuss_lower_bound_on_youngs_modulus_gpa": 100.803, "neighbours": {"Ge": {"O": {"number": 4.385, "median_distance_angstrom": 1.779}}, "Hf": {"O": {"number": 6.282, "median_distance_angstrom": 2.103}}, "O": {"Ge": {"number": 0.877, "median_distance_angstrom": 1.779}, "Hf": {"number": 0.628, "median_distance_angstrom": 2.103}, "Zr": {"number": 1.282, "median_distance_angstrom": 2.142}}, "Zr": {"O": {"number": 6.41, "median_distance_angstrom": 2.142}}}, "spectrum": {"note": "Near and below the gap it includes the defect states that so fast a quench leaves.", "photon_energy_ev": [4.2, 4.7, 5.2, 5.7, 6.2, 6.7, 7.2, 7.7, 8.2], "epsilon_2": [0.0, 0.004, 0.064, 0.337, 1.16, 2.335, 3.48, 4.345, 4.565]}, "notes_on_the_results": {"remarks": ["HSE06's highest filled and lowest empty levels at Γ, which may be a defect's, lie 4.68, 5.14, 5.38, 4.76 eV apart in the cells. It puts the six levels on each side of the gap 1.19 eV further apart, on average, than r²SCAN does.", "Tauc's line is fitted to the cells' mean r²SCAN spectrum of independent electrons, raised by that much, where α is 30,000 to 200,000 cm⁻¹. α first reaches 10,000 cm⁻¹ at 5.30 eV and 100,000 cm⁻¹ at 6.05 eV.", "The cells' own indices are 2.013, 1.983, 1.976, 2.022, and those cells' mean density is 5.782 g/cm³."]}, "run_times": ["melt and quench on the learned potential PET-MAD-S 1.6 (with VASP's single points, to correct its pressure), 6 runs (96 to 99 atoms): 3,349 to 8,182 s each on 4 vCPUs (AMD EPYC, Intel Xeon).", "r²SCAN+rVV10 relaxation in VASP, 6 runs (96 to 99 atoms): 535 to 903 s each on 16 vCPUs (AMD EPYC).", "r²SCAN response to a field in VASP, 4 runs (96 to 99 atoms): 1,412 to 2,053 s each on 16 vCPUs (AMD EPYC).", "r²SCAN+rVV10 force constants in VASP, 4 runs (96 to 99 atoms): 1,031 to 1,836 s each on 16 vCPUs (AMD EPYC).", "r²SCAN+rVV10 elastic constants in VASP, 6 runs (96 to 99 atoms): 1,391 to 2,886 s each on 16 vCPUs (AMD EPYC, Intel Xeon).", "HSE06 levels in VASP, 4 runs (96 to 99 atoms): 290 to 626 s each on 16 vCPUs (AMD EPYC, Intel Xeon).", "r²SCAN optical spectrum in VASP, 4 runs (96 to 99 atoms): 887 to 1,224 s each on 16 vCPUs (AMD EPYC)."]}